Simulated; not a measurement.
{"formula": "MgIn3Sn4", "space_group": "P4/mmm", "property": "orbital make-up of the electronic states", "method": {"name": "r²SCAN, with Löwdin's projections of the states", "program": "our DFT code", "known_error": "In our tests on 61 crystals, our DFT code and VASP agreed within 0.05 eV on a centre and 1 point on a share nine times in ten, but another choice of orbitals often changes a share by 10 to 60% of itself, and typically moves a centre by 0.1 eV, or by 0.3 for an early metal's d and 0.7 for a metal's p."}, "notes": ["Our DFT code projects the states on free atoms' orbitals, made orthogonal by Löwdin's method, and our own script averages over energy, so counts and shares are approximate.", "A shell's centre is the mean energy of the middle 80% of its filled states, over all its element's atoms, and its marks are the means around their 10% and 90% points. Its count includes its share of the bonds, so a formally empty shell has one too.", "Energies are from the Fermi level, and states are counted down to −17 eV. A shell may have gaps between its marks, so its centre is a mean and needn't be a level. Weight in a distant band can pull a mark far out, and the centre too.", "Densities of states are of both spins, and are converged to about 5%, except beside narrow peaks and in dips. Those at the Fermi level are averaged over about 0.1 eV, so beside a steep edge they take in its tail.", "The rest of the states lies in shells that aren't named, such as most elements' outer s, or in no orbital, as between the atoms. Most metals' empty p shells aren't projected on, so their neighbours' counts and shares take in part of that weight.", "These states are calculated without spin–orbit coupling, which would split In 5p and Sn 5p.", "The remaining notes are on the crystal's structure and ground state.", "r²SCAN puts grey tin, the reference for Sn, about 0.1 eV per atom too far below white tin, the metal (against the real difference in Mehl et al., arXiv:2010.07168). So a metal's formation energy can be about 0.1 eV too high for each Sn atom, as our fit to measured intermetallics also finds, with a wide scatter. That changes its energy above the hull only where elemental Sn is a competing phase."], "structure": {"cell": {"a": 3.43, "c": 17.693}, "sites": [["Mg", "1a", 0, 0, 0], ["In", "1b", 0, 0, 0.5], ["In", "2g", 0, 0, 0.2441], ["Sn", "2h", 0.5, 0.5, 0.1138], ["Sn", "2h", 0.5, 0.5, 0.3728]], "relaxed_in": "r²SCAN", "starting_structure": "a calculated one from the Alexandria database"}, "values": {"filled_shells": {"In 5s": {"electrons_per_atom": 1.4, "centre_eV": -4.32, "lower_mark_eV": -8.5, "upper_mark_eV": -0.9}, "In 5p": {"electrons_per_atom": 1.6, "centre_eV": -4.22, "lower_mark_eV": -9.1, "upper_mark_eV": -0.7}, "Sn 5s": {"electrons_per_atom": 1.6, "centre_eV": -6.63, "lower_mark_eV": -9.6, "upper_mark_eV": -2.0}, "Sn 5p": {"electrons_per_atom": 2.5, "centre_eV": -3.01, "lower_mark_eV": -7.3, "upper_mark_eV": -0.5}}, "states_at_the_fermi_level_per_eV_per_atom": 0.44, "mean_states_per_eV_per_atom_in_ranges_from_the_fermi_level": {"−1.5 to 0 eV": 0.45, "−0.3 to 0 eV": 0.47, "0 to 0.3 eV": 0.43, "0 to 1.5 eV": 0.47}, "shares_at_the_fermi_level_percent": {"Sn 5p": 53, "In 5p": 19, "In 5s": 13, "Sn 5s": 8, "the rest": 7}, "states_at_the_fermi_level_per_eV_per_atom_of_its_element": {"In 5s": 0.15, "In 5p": 0.22, "Sn 5s": 0.073, "Sn 5p": 0.47}}, "ground_state": {"method": "r²SCAN", "program": "our DFT code", "energy_above_hull_meV_per_atom": 119, "magnetic_order": "none"}, "notes_on_the_results": {"notes": ["Within 1.5 eV of the Fermi level the density of states, per eV and atom and averaged over about 0.1 eV, is highest (0.53) at the upper end of that range. Within 1.5 eV of the Fermi level it is lowest (0.41) at +0.05 eV."]}, "run_times": {"this_property": ["Our DFT code, r²SCAN single point with density of states (8 atoms, 300 k-points, 1,444-point k-mesh for the density of states): 15 s on 16 vCPUs (AMD EPYC)."]}}